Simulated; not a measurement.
{"formula": "KAlSiO4", "space_group": "P31c", "property": "surface energy and band edges", "of": {"face": "(1 0 -1 0)", "termination": "half a plane of K2O2, with AlSiO at 1.45 Å beneath it as cut"}, "method": {"name": "r²SCAN on a slab", "program": "dft"}, "notes": ["The cut leaves half of one plane on each side, and a face that ends in a whole plane can have very different values.", "The cut breaks 22.1 K–O (2.93 to 2.97 Å) and 4.4 Al–O (1.74 Å) bonds per nm², for the two new faces together.", "The slab is bare and stoichiometric. A learned potential (PET-OMat) chose its cut and starting positions, from which r²SCAN relaxed it, with its middle held.", "The remaining notes are on the crystal's structure and ground state.", "The gap in r²SCAN is typically 20 to 30% too narrow, by our tests."], "caution": "Some of these results are doubtful; see the notes after them.", "values": {"surface_energy_J_per_m2": null, "ionisation_energy_eV": null, "electron_affinity_eV": null}, "structure": {"cell": {"a": 5.147, "c": 8.774}, "sites": [["K", "2a", 0, 0, 0], ["Al", "2b", "1/3", "2/3", 0.1929], ["Si", "2b", "1/3", "2/3", 0.8107], ["O", "2b", "1/3", "2/3", 0.9951], ["O", "6c", 0.0149, 0.3909, 0.7526]], "relaxed_in": "r²SCAN", "starting_structure": "a measured one from the Crystallography Open Database", "slab": {"atoms": 70, "thickness_A": 22.3, "surface_cell": {"a": 5.15, "b": 8.77, "gamma": 90.0}}}, "ground_state": {"method": "r²SCAN", "program": "dft", "energy_above_hull_meV_per_atom": 0, "magnetic_order": "none"}, "notes_on_the_results": {"notes": ["More than 3.5 Å below the face, neighbouring atoms move 0.6 Å against each other as the slab relaxes, so it may no longer be a piece of this crystal. So its figures are unreliable, and none is given as a value."], "on_the_method": {"known_error": "None applies, since it gives no value."}}, "run_times": {"this_property": ["The learned potential PET-OMat, first guess at the structure, which DFT may not use (14 atoms): 11 s on 4 vCPUs (AMD EPYC).", "The learned potential PET-OMat, screening and relaxations of candidate slabs, 5 runs (at most 128 atoms): from 1.9 min (1 face) to 14 min (13 faces) on 16 vCPUs (AMD EPYC), summing to 34 min.", "r²SCAN single point, 20 runs: from 8 s (42 atoms, 16 k-points, cell with vacuum) to 7.6 min (140 atoms, 33 k-points, cell with vacuum) on 16 vCPUs (AMD EPYC), summing to 35 min.", "r²SCAN single point, 6 runs: from 7 s (14 atoms, 48 k-points) to 42 s (28 atoms, 56 k-points) on 4 vCPUs (AMD EPYC), summing to 1.8 min.", "r²SCAN relaxation in a fixed cell, 7 runs (cell with vacuum): from 21 s (42 atoms, 8 k-points, 5 steps) to 7.6 min (140 atoms, 14 k-points, 8 steps) on 16 vCPUs (AMD EPYC), summing to 14 min.", "r²SCAN single point with band energies, 2 runs (cell with vacuum): 79 s (70 atoms, 12 k-points, bands at 29 k-points) and 87 s (84 atoms, 9 k-points, bands at 16 k-points) on 16 vCPUs (AMD EPYC).", "r²SCAN single point with band energies (14 atoms, 48 k-points, bands at 1 k-point): 7 s on 4 vCPUs (AMD EPYC).", "HSE06 single point, 2 runs: 11 s (14 atoms, 48 k-points) and 58 s (56 atoms, 4 k-points, cell with vacuum) on 16 vCPUs (AMD EPYC).", "Together these used 23 vCPU-hours.", "These runs were for 6 cuts of its faces together."]}}